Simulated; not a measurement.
{"material": "WSi₂ on GaAs(001)", "family": "semiconductors under one contact", "design": {"semiconductor": "GaAs", "face": "(001)", "contact": "WSi2"}, "name": "WSi₂ on GaAs(001)", "semiconductor": "GaAs", "semiconductor_face": "(001)", "contact": "WSi2", "contact_structure": "MoSi₂ type", "contact_space_group": "I4/mmm", "spin": "none, so any magnetic order is left out", "terminating_element": null, "segregated_element": null, "method": "Periodic cells of alternating semiconductor and contact, each with two interfaces and its own orientation of the contact, which takes the strain. The learned potential PET-MAD chose each cell's endings and arrangement. Our DFT code then relaxed all but the semiconductor's middle in r²SCAN (PAW, 480 eV). A barrier joins r²SCAN's Fermi level to the bulk's HSE06 band edges through the electrostatic potential in that middle, with spin–orbit coupling in the valence edge. It and the interface energy are means of the cell's two interfaces. The interface energy is against the bulk semiconductor and the strained contact, whose strain energy is the learned potential's, at the chemical potentials given, and against the pure element for any added atoms. A relaxation has settled once its forces are under 0.12 eV/Å and the next step promises under 0.03 eV, or once they are under 0.35 eV/Å and two steps have gained under 0.03 eV.", "check_against_measurements": {"summary": "The calculated electron barriers were compared with 84 published values, for cleanly laid metals and a few silicides on 16 semiconductors, and their difference between two semiconductors under one contact was 0.42 eV off (root mean square), or 0.38 eV without two partly finished cases. Diamond, SiC, GaN and ZnO were then set aside, as their barriers had been 0.6 to 1.2 eV off in separate checks of changing the contact, and on the other eleven it was 0.30 eV off, against 0.58 eV for predicting none, with barriers that were 0.16 eV too low on average, and nearly 0.4 eV on ZnS, ZnTe and CdTe. The difference between two contacts on one III–V crystal was worse than predicting none, and so was that between two nitrides or other such compounds on Si or Ge. On Ge, counting a later comparison, six of the seven contacts that were calculated under 0.35 eV measure 0.49 to 0.60. The ordered alloys, InAs, GaSb, AlSb, AlP, BP, BAs, BeTe, CdSe, the polar faces of CdS, compound contacts on any of these but Si and Ge, hole barriers, interface energies and the effect of changing the face are unchecked.", "properties": {"electron barrier": {"bar": "missed, with an error in a change of 0.42 eV, against a bar of 0.40 and 1.50 for predicting no change, once two partly finished cases are counted", "least_change_taken_as_resolved": "0.45 eV"}}, "failed": {"a barrier's change between two contacts on one III–V crystal": "an error in a change of 0.22 eV, against a bar of 0.40 and 0.17 for predicting no change", "a barrier's change between two nitrides or other such compounds on Si or Ge": "an error in a change of 0.36 eV, against a bar of 0.40 and 0.26 for predicting no change"}}, "notes": ["arsenic's chemical potential is against its layers as r²SCAN relaxed them, which lie much further apart than in grey arsenic", "every interface is clean and at 0 K; the search lets the outer 3 to 4 Å of each crystal mix, which for a reactive metal can take up most or all of the contact, as that may be only 11 Å thick", "the search is short and can miss the lowest arrangement, and the barriers have no image lowering or band bending", "the k-mesh is shifted to leave out the zone's centre, so states at a band's very edge aren't sampled; a negative barrier means that the Fermi level lies in the band, and its size is rough", "VASP supplied the band edges' small steps from the k-mesh to the true extrema, and the spin–orbit shift"], "electron_barrier_eV": 0.64, "hole_barrier_eV": 0.59, "hse06_band_gap_eV": 1.23, "interface_energy_J_per_m2": 2.37, "values_are": "means over the cells", "cells_without_a_result": 0, "barrier_standard_error_eV": 0.1, "barrier_standard_error_is": "from the 0.14 eV by which such a contact's cells usually scatter", "chemical_potentials_against_the_elements_eV": {"Ga": -0.45, "As": -0.45, "W": -0.47, "Si": -0.23}, "cells": [{"contact_face": "(001)", "contact_strains_percent": [-1.3, -1.3], "area_angstrom2": 80.4, "formula": "As34Ga35Si64W32", "electron_barrier_eV": 0.66, "hole_barrier_eV": 0.57, "interface_energy_J_per_m2": 2.56, "k_mesh": [4, 4, 1], "largest_force_eV_per_angstrom": 0.102, "relaxation_settled": true, "thickest_mixed_layer_angstrom": 0.0, "contact_atoms": 96, "contact_atoms_over_3.6_angstrom_from_the_semiconductors": 76, "structure_from_the_learned_potential": {"lattice_angstrom": [[4.01, 8.019, 0.0], [-8.019, 4.01, 0.0], [0.78, -1.407, 36.238]], "species": ["Si", "Si", "Si", "Si", "Si", "Si", "Si", "Si", "W", "W", "W", "W", "W", "W", "W", "W", "Si", "Si", "Si", "Si", "Si", "Si", "Si", "Si", "Ga", "As", "Ga", "As", "As", "As", "Ga", "Ga", "Ga", "Ga", "Ga", "As", "As", "As", "As", "As", "Ga", "Ga", "Ga", "Ga", "Ga", "As", "As", "As", "As", "As", "Ga", "Ga", "Ga", "Ga", "Ga", "As", "As", "As", "As", "As", "Ga", "Ga", "Ga", "Ga", "Ga", "As", "As", "As", "As", "As", "Ga", "Ga", "Ga", "Ga", "Ga", "As", "As", "As", "As", "As", "Ga", "Ga", "Ga", "Ga", "Ga", "As", "As", "As", "As", "As", "Ga", "Ga", "Ga", "Si", "Si", "Si", "Si", "Si", "Si", "Si", "Si", "W", "W", "W", "W", "W", "W", "W", "W", "Si", "Si", "Si", "Si", "Si", "Si", "Si", "Si", "Si", "Si", "Si", "Si", "Si", "Si", "Si", "Si", "W", "W", "W", "W", "W", "W", "W", "W", "Si", "Si", "Si", "Si", "Si", "Si", "Si", "Si", "Si", "Si", "Si", "Si", "Si", "Si", "Si", "Si", "W", "W", "W", "W", "W", "W", "W", "W", "Si", "Si", "Si", "Si", "Si", "Si", "Si", "Si"], "cartesian_positions_angstrom": [[-4.808, 5.427, -13.341], [-3.754, 2.424, -13.33], [-2.761, 9.42, -13.326], [-1.77, 6.433, -13.326], [-0.777, 3.449, -13.322], [-5.788, 8.452, -13.314], [1.288, 7.432, -13.312], [-7.794, 4.418, -13.309], [-0.727, 8.426, -12.114], [-6.804, 6.446, -12.091], [-3.798, 7.421, -12.076], [-2.805, 4.454, -12.087], [-5.781, 3.4, -12.066], [0.231, 5.454, -12.03], [-1.743, 1.444, -12.017], [-4.737, 10.422, -12.008], [-3.858, 2.418, -10.772], [-4.802, 5.423, -10.769], [-0.824, 3.541, -10.738], [-2.678, 9.318, -10.718], [-1.792, 6.514, -10.7], [-7.727, 4.445, -10.721], [1.302, 7.404, -10.708], [-5.811, 8.41, -10.686], [-2.222, 1.806, -9.185], [-2.117, 7.976, -8.695], [-5.997, 4.999, -8.662], [-1.795, 4.085, -8.475], [-6.015, 7.584, -8.395], [1.818, 7.593, -8.333], [-4.104, 4.067, -7.238], [-7.93, 4.026, -7.242], [-4.002, 7.953, -7.088], [-0.196, 8.042, -7.066], [0.065, 4.016, -6.965], [-4.036, 2.063, -5.726], [-3.981, 5.987, -5.655], [-3.967, 10.03, -5.752], [-0.006, 1.954, -5.659], [-0.028, 6.044, -5.628], [2.005, 6.015, -4.253], [-2.005, 2.005, -4.253], [-2.005, 6.015, -4.253], [-2.005, 10.024, -4.253], [-6.015, 6.015, -4.253], [2.005, 8.019, -2.835], [-2.005, 4.01, -2.835], [-2.005, 8.019, -2.835], [-6.015, 4.01, -2.835], [2.005, 4.01, -2.835], [-4.01, 8.019, -1.418], [4.01, 8.019, -1.418], [0.0, 4.01, -1.418], [0.0, 8.019, -1.418], [-4.01, 4.01, -1.418], [-4.01, 10.024, 0.0], [0.0, 2.005, 0.0], [0.0, 6.015, 0.0], [-4.01, 2.005, 0.0], [-4.01, 6.015, 0.0], [-2.005, 6.015, 1.418], [-2.005, 10.024, 1.418], [-6.015, 6.015, 1.418], [2.005, 6.015, 1.418], [-2.005, 2.005, 1.418], [-2.005, 8.019, 2.835], [-6.015, 4.01, 2.835], [2.005, 4.01, 2.835], [2.005, 8.019, 2.835], [-2.005, 4.01, 2.835], [0.0, 4.01, 4.253], [0.0, 8.019, 4.253], [-4.01, 4.01, 4.253], [-4.01, 8.019, 4.253], [0.0, 0.0, 4.253], [0.075, 5.996, 5.686], [-3.979, 2.018, 5.706], [-4.038, 6.001, 5.707], [-4.087, 10.041, 5.679], [0.0, 2.005, 5.618], [-2.067, 10.154, 7.012], [-1.947, 5.892, 7.02], [-1.92, 2.008, 7.11], [-6.096, 6.014, 7.11], [2.008, 6.015, 7.257], [-2.01, 8.023, 8.172], [2.242, 8.078, 8.644], [1.782, 3.956, 8.646], [-6.246, 4.125, 8.619], [-1.814, 3.893, 8.629], [-0.03, 8.45, 9.446], [-3.977, 7.583, 9.474], [-4.035, 3.96, 9.578], [1.053, 4.056, 11.087], [2.976, 7.998, 11.089], [-1.901, 3.072, 11.111], [-6.092, 4.973, 11.118], [-2.977, 6.019, 11.136], [-0.996, 10.023, 11.142], [-3.998, 9.148, 11.223], [0.018, 6.92, 11.226], [-3.997, 4.022, 12.387], [0.013, 2.019, 12.415], [-4.992, 7.032, 12.473], [1.012, 9.034, 12.485], [-0.989, 5.028, 12.485], [-2.994, 11.038, 12.486], [2.019, 6.028, 12.5], [-1.991, 8.033, 12.55], [-5.995, 5.033, 13.712], [-1.995, 3.014, 13.712], [1.017, 4.009, 13.725], [3.024, 8.044, 13.728], [-2.997, 6.015, 13.73], [-0.985, 10.047, 13.735], [-3.999, 9.024, 13.76], [0.018, 7.038, 13.762], [0.014, 2.019, 15.032], [-2.991, 11.044, 15.049], [-3.996, 4.023, 15.04], [1.02, 9.04, 15.045], [2.019, 6.028, 15.056], [-5.001, 7.025, 15.043], [-1.991, 8.032, 15.06], [-0.991, 5.022, 15.048], [-1.991, 3.023, 16.353], [3.023, 8.038, 16.362], [-6.002, 5.027, 16.353], [-0.987, 10.043, 16.368], [0.015, 7.03, 16.376], [1.015, 4.021, 16.361], [-3.998, 9.037, 16.377], [-2.998, 6.025, 16.367], [0.014, 2.02, 17.653], [-2.992, 11.041, 17.658], [-3.996, 4.024, 17.654], [1.019, 9.036, 17.655], [2.021, 6.028, 17.659], [-4.999, 7.03, 17.656], [-1.99, 8.032, 17.66], [-0.988, 5.025, 17.656], [-1.992, 3.022, 18.99], [3.024, 8.033, 18.992], [-6.003, 5.027, 18.992], [-0.989, 10.036, 18.993], [0.016, 7.029, 18.996], [1.017, 4.024, 18.993], [-3.994, 9.034, 18.998], [-2.995, 6.028, 18.993], [-4.002, 4.023, 20.278], [1.019, 9.037, 20.28], [0.011, 2.024, 20.287], [-2.995, 11.04, 20.292], [-1.992, 8.032, 20.289], [-0.989, 5.026, 20.284], [2.028, 6.028, 20.293], [-5.001, 7.034, 20.29], [-1.999, 3.026, 21.599], [3.029, 8.037, 21.603], [-6.011, 5.031, 21.602], [-0.989, 10.03, 21.598], [0.028, 7.027, 21.594], [1.017, 4.032, 21.607], [-3.985, 9.03, 21.616], [-2.999, 6.025, 21.599]]}, "structure_relaxed_in_r2scan": {"lattice_angstrom": [[4.01, 8.019, 0.0], [-8.019, 4.01, 0.0], [0.736, -1.371, 36.283]], "species": ["Si", "Si", "Si", "Si", "Si", "Si", "Si", "Si", "W", "W", "W", "W", "W", "W", "W", "W", "Si", "Si", "Si", "Si", "Si", "Si", "Si", "Si", "Ga", "As", "Ga", "As", "As", "As", "Ga", "Ga", "Ga", "Ga", "Ga", "As", "As", "As", "As", "As", "Ga", "Ga", "Ga", "Ga", "Ga", "As", "As", "As", "As", "As", "Ga", "Ga", "Ga", "Ga", "Ga", "As", "As", "As", "As", "As", "Ga", "Ga", "Ga", "Ga", "Ga", "As", "As", "As", "As", "As", "Ga", "Ga", "Ga", "Ga", "Ga", "As", "As", "As", "As", "As", "Ga", "Ga", "Ga", "Ga", "Ga", "As", "As", "As", "As", "As", "Ga", "Ga", "Ga", "Si", "Si", "Si", "Si", "Si", "Si", "Si", "Si", "W", "W", "W", "W", "W", "W", "W", "W", "Si", "Si", "Si", "Si", "Si", "Si", "Si", "Si", "Si", "Si", "Si", "Si", "Si", "Si", "Si", "Si", "W", "W", "W", "W", "W", "W", "W", "W", "Si", "Si", "Si", "Si", "Si", "Si", "Si", "Si", "Si", "Si", "Si", "Si", "Si", "Si", "Si", "Si", "W", "W", "W", "W", "W", "W", "W", "W", "Si", "Si", "Si", "Si", "Si", "Si", "Si", "Si"], "cartesian_positions_angstrom": [[-4.825, 5.389, -13.372], [-3.72, 2.401, -13.342], [-2.704, 9.33, -13.357], [-1.737, 6.387, -13.356], [-0.787, 3.43, -13.346], [-5.72, 8.433, -13.346], [1.365, 7.386, -13.325], [-7.777, 4.398, -13.341], [-0.646, 8.363, -12.152], [-6.781, 6.454, -12.182], [-3.749, 7.358, -12.05], [-2.808, 4.441, -12.134], [-5.801, 3.328, -12.112], [0.251, 5.4, -11.968], [-1.669, 1.414, -11.958], [-4.674, 10.366, -12.044], [-3.88, 2.407, -10.768], [-4.932, 5.333, -10.781], [-0.941, 3.567, -10.713], [-2.573, 9.219, -10.713], [-1.719, 6.508, -10.692], [-7.572, 4.531, -10.697], [1.426, 7.329, -10.698], [-5.77, 8.37, -10.688], [-2.186, 1.785, -9.225], [-2.066, 7.93, -8.679], [-6.02, 5.02, -8.631], [-1.894, 4.134, -8.478], [-6.009, 7.618, -8.393], [1.881, 7.561, -8.343], [-4.12, 4.082, -7.205], [-7.892, 4.036, -7.188], [-3.993, 7.958, -7.087], [-0.138, 8.036, -7.076], [0.033, 4.046, -7.015], [-4.03, 2.06, -5.722], [-3.983, 6.002, -5.63], [-3.969, 10.03, -5.728], [-0.018, 1.998, -5.657], [-0.026, 6.045, -5.626], [2.005, 6.015, -4.253], [-2.005, 2.005, -4.253], [-2.005, 6.015, -4.253], [-2.005, 10.024, -4.253], [-6.015, 6.015, -4.253], [2.005, 8.019, -2.835], [-2.005, 4.01, -2.835], [-2.005, 8.019, -2.835], [-6.015, 4.01, -2.835], [2.005, 4.01, -2.835], [-4.01, 8.019, -1.418], [4.01, 8.019, -1.418], [0.0, 4.01, -1.418], [0.0, 8.019, -1.418], [-4.01, 4.01, -1.418], [-4.01, 10.024, 0.0], [0.0, 2.005, 0.0], [0.0, 6.015, 0.0], [-4.01, 2.005, 0.0], [-4.01, 6.015, 0.0], [-2.005, 6.015, 1.418], [-2.005, 10.024, 1.418], [-6.015, 6.015, 1.418], [2.005, 6.015, 1.418], [-2.005, 2.005, 1.418], [-2.005, 8.019, 2.835], [-6.015, 4.01, 2.835], [2.005, 4.01, 2.835], [2.005, 8.019, 2.835], [-2.005, 4.01, 2.835], [0.0, 4.01, 4.253], [0.0, 8.019, 4.253], [-4.01, 4.01, 4.253], [-4.01, 8.019, 4.253], [0.0, 0.0, 4.253], [0.086, 6.002, 5.67], [-3.966, 2.017, 5.691], [-4.051, 6.003, 5.691], [-4.093, 10.038, 5.67], [0.002, 2.005, 5.625], [-2.052, 10.155, 6.97], [-1.955, 5.888, 6.972], [-1.923, 2.015, 7.118], [-6.093, 6.006, 7.119], [2.007, 6.017, 7.271], [-2.003, 8.022, 8.106], [2.255, 8.078, 8.647], [1.759, 3.957, 8.648], [-6.229, 4.092, 8.596], [-1.795, 3.929, 8.598], [-0.044, 8.374, 9.462], [-3.961, 7.673, 9.464], [-4.012, 4.009, 9.582], [0.972, 4.128, 11.093], [3.052, 7.92, 11.094], [-1.878, 3.11, 11.078], [-6.13, 4.921, 11.076], [-3.051, 6.04, 11.154], [-0.943, 10.013, 11.152], [-3.995, 9.196, 11.232], [0.003, 6.854, 11.231], [-4.003, 4.017, 12.292], [0.009, 2.015, 12.366], [-4.996, 7.041, 12.527], [1.003, 9.014, 12.525], [-1.023, 5.028, 12.516], [-2.972, 11.026, 12.515], [2.013, 6.022, 12.519], [-1.996, 8.028, 12.56], [-5.993, 5.046, 13.722], [-2.011, 2.991, 13.723], [0.989, 4.022, 13.753], [3.037, 8.025, 13.752], [-3.009, 6.028, 13.756], [-0.984, 10.028, 13.756], [-3.998, 9.008, 13.779], [0.005, 7.047, 13.779], [0.008, 2.013, 15.048], [-2.994, 11.037, 15.068], [-4.002, 4.018, 15.06], [1.01, 9.027, 15.06], [2.013, 6.023, 15.081], [-5.003, 7.029, 15.061], [-1.996, 8.029, 15.075], [-1.0, 5.018, 15.068], [-1.997, 3.019, 16.368], [3.018, 8.035, 16.383], [-6.008, 5.019, 16.367], [-0.988, 10.037, 16.384], [0.01, 7.017, 16.401], [1.008, 4.012, 16.382], [-4.002, 9.039, 16.4], [-3.005, 6.017, 16.385], [0.008, 2.016, 17.67], [-3.001, 11.038, 17.675], [-4.003, 4.019, 17.671], [1.011, 9.028, 17.673], [2.014, 6.023, 17.682], [-5.004, 7.028, 17.673], [-1.996, 8.026, 17.676], [-0.992, 5.019, 17.674], [-1.998, 3.016, 19.004], [3.019, 8.029, 19.012], [-6.009, 5.024, 19.005], [-0.999, 10.032, 19.008], [0.011, 7.024, 19.015], [1.013, 4.019, 19.013], [-3.999, 9.029, 19.008], [-3.0, 6.022, 19.008], [-4.005, 4.02, 20.292], [1.013, 9.03, 20.305], [0.003, 2.021, 20.312], [-3.003, 11.032, 20.304], [-2.001, 8.023, 20.307], [-0.995, 5.019, 20.309], [2.025, 6.02, 20.319], [-5.004, 7.032, 20.306], [-2.017, 3.025, 21.61], [3.018, 8.032, 21.616], [-6.018, 5.03, 21.596], [-1.003, 10.021, 21.605], [0.026, 7.023, 21.608], [1.014, 4.028, 21.622], [-3.983, 9.027, 21.623], [-3.006, 6.01, 21.613]]}}, {"contact_face": "(112)", "contact_strains_percent": [-0.7, -1.3], "area_angstrom2": 80.4, "formula": "As40Ga39Si56W24", "electron_barrier_eV": 0.62, "hole_barrier_eV": 0.61, "interface_energy_J_per_m2": 2.19, "rough_electron_barriers_at_the_semiconductors_upper_and_lower_faces_from_the_field_in_its_middle_eV": [0.57, 0.67], "k_mesh": [4, 4, 1], "largest_force_eV_per_angstrom": 0.072, "relaxation_settled": true, "thickest_mixed_layer_angstrom": 0.0, "contact_atoms": 80, "contact_atoms_over_3.6_angstrom_from_the_semiconductors": 57, "structure_from_the_learned_potential": {"lattice_angstrom": [[4.01, 8.019, 0.0], [-8.019, 4.01, 0.0], [-0.006, 0.948, 36.557]], "species": ["W", "W", "W", "W", "Si", "Si", "Si", "Si", "Si", "Si", "Si", "Si", "W", "W", "W", "W", "Si", "Si", "Si", "Si", "Si", "Si", "Si", "Si", "As", "As", "As", "As", "As", "Ga", "Ga", "Ga", "Ga", "Ga", "As", "As", "As", "As", "As", "Ga", "Ga", "Ga", "Ga", "Ga", "As", "As", "As", "As", "As", "Ga", "Ga", "Ga", "Ga", "Ga", "As", "As", "As", "As", "As", "Ga", "Ga", "Ga", "Ga", "Ga", "As", "As", "As", "As", "As", "Ga", "Ga", "Ga", "Ga", "Ga", "As", "As", "As", "As", "As", "Ga", "Ga", "Ga", "Ga", "Ga", "As", "As", "As", "As", "As", "Ga", "Ga", "Ga", "Ga", "Ga", "As", "As", "As", "As", "As", "Ga", "Ga", "Ga", "Ga", "Si", "Si", "Si", "Si", "Si", "Si", "Si", "Si", "W", "W", "W", "W", "Si", "Si", "Si", "Si", "Si", "Si", "Si", "Si", "W", "W", "W", "W", "Si", "Si", "Si", "Si", "Si", "Si", "Si", "Si", "W", "W", "W", "W", "Si", "Si", "Si", "Si", "Si", "Si", "Si", "Si", "W", "W", "W", "W", "Si", "Si", "Si", "Si", "Si", "Si", "Si", "Si"], "cartesian_positions_angstrom": [[-4.451, 11.016, -16.375], [-6.444, 7.02, -16.352], [-0.443, 9.002, -16.355], [-2.431, 4.998, -16.315], [-0.952, 2.968, -15.708], [1.109, 6.991, -15.671], [-2.957, 9.044, -15.673], [-4.944, 5.002, -15.565], [-3.461, 2.911, -14.957], [-7.447, 4.974, -14.976], [-5.442, 9.036, -14.941], [-1.426, 7.045, -14.906], [-1.916, 0.967, -14.397], [-5.967, 3.003, -14.369], [-3.916, 7.038, -14.349], [0.048, 4.966, -14.326], [-6.345, 7.052, -13.806], [-2.435, 4.955, -13.78], [-0.437, 9.257, -13.319], [0.643, 7.225, -13.232], [-3.014, 9.017, -13.177], [-0.607, 2.719, -13.175], [-4.032, 11.87, -12.825], [-4.341, 4.017, -12.647], [-4.114, 6.165, -11.649], [0.133, 5.703, -11.562], [-4.002, 10.04, -11.272], [-3.992, 2.187, -11.161], [0.009, 1.706, -11.177], [-2.013, 6.036, -10.223], [-5.95, 6.115, -9.943], [1.989, 5.876, -9.927], [-2.013, 10.133, -9.816], [-1.991, 1.926, -9.798], [-1.998, 7.983, -8.615], [-1.989, 4.072, -8.601], [1.965, 7.911, -8.49], [-5.991, 4.115, -8.466], [-6.012, 7.999, -8.431], [-3.967, 4.027, -7.098], [-0.042, 7.991, -7.098], [-3.956, 8.002, -7.098], [4.001, 8.024, -7.082], [-0.042, 4.024, -7.086], [-4.007, 1.999, -5.698], [-3.995, 6.013, -5.667], [-3.994, 10.015, -5.684], [-0.019, 2.011, -5.676], [-0.01, 6.011, -5.662], [2.005, 6.015, -4.253], [-2.005, 2.005, -4.253], [-2.005, 6.015, -4.253], [-2.005, 10.024, -4.253], [-6.015, 6.015, -4.253], [2.005, 8.019, -2.835], [-2.005, 4.01, -2.835], [-2.005, 8.019, -2.835], [-6.015, 4.01, -2.835], [2.005, 4.01, -2.835], [-4.01, 8.019, -1.418], [4.01, 8.019, -1.418], [0.0, 4.01, -1.418], [0.0, 8.019, -1.418], [-4.01, 4.01, -1.418], [-4.01, 10.024, 0.0], [0.0, 2.005, 0.0], [0.0, 6.015, 0.0], [-4.01, 2.005, 0.0], [-4.01, 6.015, 0.0], [-2.005, 6.015, 1.418], [-2.005, 10.024, 1.418], [-6.015, 6.015, 1.418], [2.005, 6.015, 1.418], [-2.005, 2.005, 1.418], [-2.005, 8.019, 2.835], [-6.015, 4.01, 2.835], [2.005, 4.01, 2.835], [2.005, 8.019, 2.835], [-2.005, 4.01, 2.835], [0.0, 4.01, 4.253], [0.0, 8.019, 4.253], [-4.01, 4.01, 4.253], [-4.01, 8.019, 4.253], [0.0, 0.0, 4.253], [-0.125, 6.019, 5.671], [-3.974, 2.019, 5.661], [-3.98, 5.987, 5.703], [-3.973, 10.033, 5.678], [-0.034, 1.999, 5.681], [1.929, 6.032, 6.925], [-6.026, 5.828, 7.033], [-1.922, 10.137, 7.109], [-2.022, 2.076, 7.149], [-2.057, 5.975, 7.278], [-6.028, 7.978, 8.185], [2.003, 8.015, 8.41], [-1.879, 8.095, 8.601], [-5.751, 3.991, 8.632], [-1.949, 3.961, 8.807], [-4.094, 8.698, 9.337], [-3.936, 11.798, 9.651], [0.297, 3.892, 9.868], [1.007, 7.996, 10.626], [-3.047, 3.953, 11.028], [-1.563, 8.049, 11.048], [2.886, 5.926, 11.16], [0.863, 1.865, 11.171], [-0.013, 5.897, 11.64], [-5.851, 3.907, 11.696], [-4.024, 7.774, 11.723], [-1.854, 1.999, 11.791], [-0.402, 9.958, 12.365], [3.567, 7.991, 12.387], [1.546, 3.992, 12.429], [-2.435, 5.973, 12.448], [-2.931, 9.963, 12.919], [-4.964, 5.937, 12.97], [-0.95, 3.983, 13.024], [1.094, 7.991, 13.167], [-1.43, 7.99, 13.704], [0.577, 1.976, 13.715], [-3.443, 3.981, 13.713], [2.582, 5.973, 13.728], [0.074, 5.98, 14.354], [-5.954, 3.96, 14.354], [-3.944, 7.984, 14.355], [-1.932, 1.958, 14.368], [1.573, 3.968, 14.998], [-2.442, 5.974, 14.994], [3.588, 7.976, 15.017], [-0.438, 9.982, 14.974], [-2.942, 9.964, 15.637], [1.066, 7.967, 15.694], [-4.95, 5.958, 15.649], [-0.938, 3.96, 15.658], [-3.446, 3.956, 16.31], [0.565, 1.956, 16.317], [-1.44, 7.968, 16.306], [2.572, 5.965, 16.315], [-3.94, 7.97, 16.966], [0.065, 5.964, 16.964], [-5.947, 3.96, 16.973], [-1.937, 1.96, 16.983], [-0.443, 9.965, 17.636], [3.574, 7.959, 17.642], [-2.448, 5.956, 17.628], [1.571, 3.95, 17.621], [-0.941, 3.958, 18.268], [-4.944, 5.962, 18.281], [1.055, 7.955, 18.271], [-2.946, 9.96, 18.264], [-1.438, 7.965, 18.953], [2.576, 5.96, 18.945], [-3.451, 3.956, 18.947], [0.568, 1.946, 18.935], [-1.951, 1.935, 19.605], [-5.948, 3.96, 19.617], [0.061, 5.954, 19.596], [-3.941, 7.95, 19.596]]}, "structure_relaxed_in_r2scan": {"lattice_angstrom": [[4.01, 8.019, 0.0], [-8.019, 4.01, 0.0], [-0.014, 0.956, 36.543]], "species": ["W", "W", "W", "W", "Si", "Si", "Si", "Si", "Si", "Si", "Si", "Si", "W", "W", "W", "W", "Si", "Si", "Si", "Si", "Si", "Si", "Si", "Si", "As", "As", "As", "As", "As", "Ga", "Ga", "Ga", "Ga", "Ga", "As", "As", "As", "As", "As", "Ga", "Ga", "Ga", "Ga", "Ga", "As", "As", "As", "As", "As", "Ga", "Ga", "Ga", "Ga", "Ga", "As", "As", "As", "As", "As", "Ga", "Ga", "Ga", "Ga", "Ga", "As", "As", "As", "As", "As", "Ga", "Ga", "Ga", "Ga", "Ga", "As", "As", "As", "As", "As", "Ga", "Ga", "Ga", "Ga", "Ga", "As", "As", "As", "As", "As", "Ga", "Ga", "Ga", "Ga", "Ga", "As", "As", "As", "As", "As", "Ga", "Ga", "Ga", "Ga", "Si", "Si", "Si", "Si", "Si", "Si", "Si", "Si", "W", "W", "W", "W", "Si", "Si", "Si", "Si", "Si", "Si", "Si", "Si", "W", "W", "W", "W", "Si", "Si", "Si", "Si", "Si", "Si", "Si", "Si", "W", "W", "W", "W", "Si", "Si", "Si", "Si", "Si", "Si", "Si", "Si", "W", "W", "W", "W", "Si", "Si", "Si", "Si", "Si", "Si", "Si", "Si"], "cartesian_positions_angstrom": [[-4.42, 11.029, -16.342], [-6.423, 7.049, -16.334], [-0.415, 9.019, -16.312], [-2.407, 5.007, -16.298], [-0.929, 2.999, -15.71], [1.138, 6.994, -15.619], [-2.929, 9.044, -15.658], [-4.92, 5.028, -15.55], [-3.414, 2.946, -14.919], [-7.424, 5.018, -14.943], [-5.458, 9.022, -14.92], [-1.379, 7.09, -14.755], [-1.901, 0.972, -14.419], [-5.96, 3.012, -14.354], [-3.91, 7.046, -14.328], [0.056, 4.98, -14.293], [-6.353, 7.016, -13.794], [-2.42, 5.005, -13.772], [-0.393, 9.231, -13.389], [0.713, 7.223, -13.195], [-3.098, 9.096, -13.207], [-0.602, 2.723, -13.173], [-4.006, 11.872, -12.823], [-4.339, 4.049, -12.648], [-4.124, 6.186, -11.604], [0.123, 5.725, -11.519], [-4.016, 10.05, -11.236], [-4.004, 2.153, -11.204], [-0.02, 1.722, -11.159], [-2.027, 6.031, -10.201], [-5.978, 6.12, -9.934], [1.975, 5.876, -9.907], [-1.993, 10.128, -9.835], [-2.031, 1.914, -9.81], [-2.001, 7.987, -8.603], [-1.997, 4.059, -8.59], [1.966, 7.911, -8.474], [-5.993, 4.106, -8.469], [-6.02, 7.999, -8.41], [-3.972, 4.024, -7.098], [-0.042, 7.987, -7.093], [-3.959, 8.002, -7.096], [4.002, 8.023, -7.085], [-0.051, 4.019, -7.082], [-4.008, 1.998, -5.69], [-3.996, 6.013, -5.662], [-3.993, 10.016, -5.679], [-0.02, 2.009, -5.669], [-0.014, 6.008, -5.655], [2.005, 6.015, -4.253], [-2.005, 2.005, -4.253], [-2.005, 6.015, -4.253], [-2.005, 10.024, -4.253], [-6.015, 6.015, -4.253], [2.005, 8.019, -2.835], [-2.005, 4.01, -2.835], [-2.005, 8.019, -2.835], [-6.015, 4.01, -2.835], [2.005, 4.01, -2.835], [-4.01, 8.019, -1.418], [4.01, 8.019, -1.418], [0.0, 4.01, -1.418], [0.0, 8.019, -1.418], [-4.01, 4.01, -1.418], [-4.01, 10.024, 0.0], [0.0, 2.005, 0.0], [0.0, 6.015, 0.0], [-4.01, 2.005, 0.0], [-4.01, 6.015, 0.0], [-2.005, 6.015, 1.418], [-2.005, 10.024, 1.418], [-6.015, 6.015, 1.418], [2.005, 6.015, 1.418], [-2.005, 2.005, 1.418], [-2.005, 8.019, 2.835], [-6.015, 4.01, 2.835], [2.005, 4.01, 2.835], [2.005, 8.019, 2.835], [-2.005, 4.01, 2.835], [0.0, 4.01, 4.253], [0.0, 8.019, 4.253], [-4.01, 4.01, 4.253], [-4.01, 8.019, 4.253], [0.0, 0.0, 4.253], [-0.141, 6.018, 5.666], [-3.991, 2.018, 5.664], [-3.977, 5.991, 5.686], [-3.971, 10.034, 5.676], [-0.049, 1.998, 5.664], [1.92, 6.04, 6.908], [-6.033, 5.827, 6.997], [-1.931, 10.135, 7.13], [-2.03, 2.075, 7.146], [-2.069, 5.959, 7.29], [-6.06, 7.972, 8.146], [1.992, 8.009, 8.399], [-1.915, 8.079, 8.598], [-5.733, 4.021, 8.609], [-1.93, 3.938, 8.815], [-4.135, 8.736, 9.28], [-3.931, 11.899, 9.64], [0.331, 3.834, 9.884], [1.003, 8.036, 10.629], [-2.999, 3.967, 11.055], [-1.575, 8.052, 11.072], [2.938, 5.912, 11.164], [0.926, 1.857, 11.159], [0.019, 5.915, 11.655], [-5.844, 3.88, 11.682], [-3.993, 7.804, 11.736], [-1.87, 1.969, 11.795], [-0.391, 9.947, 12.369], [3.597, 7.985, 12.37], [1.566, 4.003, 12.425], [-2.431, 5.982, 12.458], [-2.924, 9.942, 12.897], [-4.961, 5.917, 12.913], [-0.95, 3.947, 12.953], [1.104, 7.964, 13.149], [-1.413, 7.974, 13.703], [0.578, 1.966, 13.698], [-3.444, 3.968, 13.717], [2.599, 5.968, 13.728], [0.089, 5.975, 14.31], [-5.947, 3.951, 14.318], [-3.936, 7.979, 14.324], [-1.929, 1.937, 14.337], [1.575, 3.958, 14.983], [-2.436, 5.964, 14.986], [3.602, 7.971, 15.017], [-0.439, 9.977, 14.971], [-2.933, 9.959, 15.629], [1.072, 7.967, 15.695], [-4.944, 5.954, 15.645], [-0.931, 3.956, 15.65], [-3.432, 3.956, 16.309], [0.575, 1.959, 16.303], [-1.427, 7.969, 16.315], [2.586, 5.969, 16.311], [-3.928, 7.977, 16.978], [0.076, 5.974, 16.969], [-5.933, 3.972, 16.965], [-1.924, 1.97, 16.976], [-0.428, 9.978, 17.654], [3.588, 7.976, 17.658], [-2.436, 5.959, 17.628], [1.579, 3.953, 17.618], [-0.92, 3.969, 18.246], [-4.929, 5.977, 18.27], [1.074, 7.971, 18.273], [-2.928, 9.976, 18.26], [-1.425, 7.987, 18.976], [2.595, 5.98, 18.953], [-3.433, 3.985, 18.968], [0.589, 1.963, 18.948], [-1.934, 1.955, 19.599], [-5.931, 3.985, 19.635], [0.068, 5.984, 19.603], [-3.927, 7.967, 19.605]]}}], "notes_on_the_results": {"notes": ["the chemical potentials given are in the middle of the range that the two crystals allow; the search could add or remove atoms at those, as if from a reservoir, and the interface energy includes what that gained; had the two crystals been their only source, with pure elements left over, the same cells would give about 2.5 J/m², or less if those elements reacted in turn", "the calculated gap is 0.2 to 0.4 eV narrower than the measured one"]}, "run_times": ["structure search with the learned potential PET-MAD, 6 runs (120 to 183 atoms): 721 to 1,009 s each on 16 vCPUs (AMD EPYC).", "r²SCAN relaxation in our DFT code, 2 runs (159 to 165 atoms): 196 to 382 s each on 16 vCPUs (AMD EPYC).", "r²SCAN single point in our DFT code (165 atoms): 1,306 s on 16 vCPUs (AMD EPYC).", "r²SCAN single point in our DFT code (159 atoms): 257 s on 16 vCPUs (AMD EPYC)."]}